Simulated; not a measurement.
{"formula": "Rb3YPu2O9", "space_group": "P3m1", "property": "effective masses", "method": {"name": "r²SCAN without spin–orbit coupling or phonons, as the bare bands' conductivity masses, averaged over each edge's carriers at 300 K", "program": "The DFT code and BoltzTraP2 26.3.1"}, "notes": ["A carrier's mass is the harmonic mean over directions.", "The distance to the next band is the least at one k-point, among the states within 0.1 eV of the edge.", "A density-of-states mass is that of one band with both spins which would hold as many carriers.", "The moments are held in their order, which a real crystal may have lost at 300 K. Another order, even of nearly the same energy, can halve or double a heavy mass.", "In reality an actinide's 5f bands are much changed by spin–orbit coupling and by correlation, which are left out, so the figures for any edge that is made of them are only a rough guide.", "The remaining notes are on the crystal's structure and ground state.", "A partly filled 5f shell has several states in r²SCAN, and a calculation can end in one that is up to 0.1 eV per atom above the lowest, with another gap and another ranking of the magnetic orders. An order of the 5f electrons can distort a crystal far more here than it really does: in our tests it strained a cubic one by 3.5%.", "r²SCAN puts the filled 5f levels of plutonium too high and the empty ones too low, so the real gap may be much wider than r²SCAN's, as it was by 1.5 to 2 eV in our tests of three dioxides.", "With spin–orbit coupling a gap in r²SCAN is usually too narrow, so it needn't be nearer the real one than the gap without.", "r²SCAN can choose the wrong magnetic order, or give one to a crystal that really has none."], "caution": "Some of these results are doubtful; see the notes after them.", "structure": {"cell": {"a": 6.08, "c": 7.449}, "sites": [["Rb", "1a", 0, 0, 0], ["Rb", "1b", "1/3", "2/3", 0.3355], ["Rb", "1c", "2/3", "1/3", 0.664], ["Y", "1a", 0, 0, 0.4951], ["Pu", "1b", "1/3", "2/3", 0.8342], ["Pu", "1c", "2/3", "1/3", 0.1706], ["O", "3d", 0.1783, 0.8217, 0.6809], ["O", "3d", 0.4918, 0.5082, 0.991], ["O", "3d", 0.8269, 0.1731, 0.3247]], "relaxed_in": "r²SCAN", "starting_structure": "a calculated one from the Alexandria database"}, "values": {"electron_mass_mₑ": 15, "electron_masses_by_direction_mₑ": {"in the ab plane": 17, "along c": 11}, "electron_density_of_states_mass_mₑ": 14, "effective_density_of_conduction_states_at_300_K_per_cm3": 1.3e+21, "conduction_bottom_at": "H", "distance_to_the_next_conduction_band_of_its_spin_eV": 0.0, "distance_to_the_conduction_bottom_of_the_other_spin_eV": 0.04, "hole_mass_mₑ": 11, "hole_masses_by_direction_mₑ": {"in the ab plane": 15, "along c": 7.2}, "hole_density_of_states_mass_mₑ": 8.4, "effective_density_of_valence_states_at_300_K_per_cm3": 6.1e+20, "valence_top_at": "M", "distance_to_the_next_valence_band_of_its_spin_eV": 0.03, "distance_to_the_valence_top_of_the_other_spin_eV": 0.96}, "ground_state": {"method": "r²SCAN", "program": "dft", "energy_above_hull_meV_per_atom": 51, "magnetic_order": "ferrimagnetic"}, "notes_on_the_results": {"notes": ["HSE06 puts the conduction bottom at A, so the electrons' masses may differ from these.", "The gap of these bands, 0.98 eV, is well under HSE06's, 2.46, so their edges may be other states than the real ones, or have other shapes.", "The remaining notes are on the crystal's structure and ground state.", "The crystal's relaxation began in space group P-3m1 with 15 atoms in the primitive cell, and didn't keep that symmetry.", "The ground state's moments on plutonium are the spins alone, without the orbital moments that spin–orbit coupling brings. The real moments on plutonium, and their order, may be quite different, or they may vanish.", "Against the structure on which the magnetic orders were first compared, the lowest one's relaxation shifts atoms by up to 0.11 Å."], "on_the_method": {"known_error": "We have no test on magnets or on bands as narrow as its electrons' and holes', whose masses depend strongly on the functional, and whose real carriers often hop as small polarons."}}, "run_times": {"this_property": ["r²SCAN single point with band energies, 5 runs (15 atoms, 144 k-points, spin-polarised): from 26 s (bands at 38 k-points) to 2.1 min (bands at 320 k-points) on 16 vCPUs (Intel Xeon), summing to 6.0 min.", "BoltzTraP2, band interpolation and Boltzmann transport (15 atoms, 11 bands, 266 irreducible k-points): 7 s on 4 vCPUs (AMD EPYC).", "Together these used 97 vCPU-minutes."]}}